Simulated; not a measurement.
{"formula": "Ca2NiPt4Sn3", "space_group": "P-4m2", "property": "Mössbauer parameters", "of": {"nucleus": "119Sn"}, "method": {"name": "r²SCAN", "program": "dft", "known_error": "In our tests its isomer shifts missed 27 measured ones by 0.12 mm/s on average, and its splittings were typically a quarter off, and too large for tin(II)."}, "notes": ["The parameters are for atoms at rest. Velocities are for the γ ray of 23.87 keV. The splitting has the sign of eQVzz, for the excited level's tabulated quadrupole moment Q of −132 mb (Stone, IAEA, INDC(NDS)-0833, 2021). A site's number counts its element's sites in the structure's order.", "The isomer shift is against CaSnO₃ or SnO₂, from the density at the nucleus by a straight line that is fitted to the measured shifts of 27 sites. How well it ranks similar crystals hasn't been tested.", "Spin–orbit coupling is left out, which can move the gradients at and beside Pt and Sn. In our tests it moved some heavy elements' by next to nothing, and Bi's in Bi₂Se₃ by over half."], "structure": {"cell": {"a": 4.151, "c": 11.844}, "sites": [["Ca", "2g", 0, 0.5, 0.2277], ["Ni", "1a", 0, 0, 0], ["Pt", "1c", 0.5, 0.5, 0.5], ["Pt", "1d", 0, 0, 0.5], ["Pt", "2g", 0, 0.5, 0.861], ["Sn", "1b", 0.5, 0.5, 0], ["Sn", "2g", 0, 0.5, 0.6412]], "relaxed_in": "r²SCAN", "starting_structure": "a calculated one from the Alexandria database"}, "values": {"sites": {"Sn1": {"isomer_shift_mm_per_s": 1.63, "quadrupole_splitting_mm_per_s": 0.43, "Vzz_1e21_V_per_m2": -5.22, "asymmetry": 0, "Vzz_axis": "along c"}, "Sn2": {"isomer_shift_mm_per_s": 1.63, "quadrupole_splitting_mm_per_s": 1.0, "Vzz_1e21_V_per_m2": -12.1, "asymmetry": 0.03, "Vzz_axis": "along c (towards a neighbouring Pt)"}}, "mean_isomer_shift_mm_per_s": 1.63}, "ground_state": {"method": "r²SCAN", "program": "dft", "energy_above_hull_meV_per_atom": 97, "magnetic_order": "none"}, "notes_on_the_results": {"notes": ["By Löwdin's projections, Sn1's valence shell holds 1.45 s and 2.93 p electrons, of which the p orbital along the axis of Vzz holds 1.01 electrons, and the two across it 0.96 each on average; Sn2's valence shell holds 1.43 s and 2.93 p electrons, of which the p orbital along the axis of Vzz holds 1.02 electrons, and the two across it 0.95 each on average. These counts move charge from anions to cations, so they compare only between sites with like neighbours, and to about 0.03 electron. In our tests an imbalance of under 0.2 electron followed the gradient poorly. In a few test crystals an s electron was worth about +3.6 mm/s of shift, and a p electron −0.4."]}, "run_times": {"this_property": ["r²SCAN single point with electric field gradients, 2 runs (10 atoms): 14 s (968 k-points) and 34 s (1,960 k-points) on 16 vCPUs (AMD EPYC).", "r²SCAN single point (10 atoms, 432 k-points): 1.8 min on 4 vCPUs (Intel Xeon).", "Together these used 20 vCPU-minutes."]}}